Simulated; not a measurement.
{"subject": "InAs with Zn on 6.25% of the In sites (1.1×10²¹ cm⁻³)", "series": ["Dopants on 6.25% of the In sites of InAs (1.1×10²¹ cm⁻³)", "Zn on In in InAs"], "host": {"name": "InAs", "space_group": "F-43m", "conventional_vectors_ang": {"a": [6.082, 0.0, 0.0], "b": [0.0, 6.082, 0.0], "c": [0.0, 0.0, 6.082]}, "about": "Its lattice was relaxed beforehand in our DFT code, with r²SCAN+rVV10.", "conduction_edge_at": "Γ", "valence_edge_at": "Γ"}, "cell": {"about": "One neutral dopant in a periodic cell with the undoped lattice, so the dopants form an ordered array, all of them substitutional, with no pairs, clusters or compensating defects. It doesn't show whether so much can be dissolved, or how much of it would be active in a real sample. In particular, one neutral dopant can't form a negative DX centre by taking another's electron.", "formula": "In15As16Zn", "nearest_dopants_apart_ang": 10.5, "vectors_ang": [[-6.082, 6.082, 6.082], [6.082, -6.082, 6.082], [6.082, 6.082, -6.082]]}, "structure": {"method": "r²SCAN in VASP 6.6.1 (our patched build), on a k-mesh of 3×3×3, through Γ, with our own optimiser. PBEsol first relaxed 6 starts with no symmetry in a cell of 64 atoms: the dopant on its site, with its neighbours moved out or in, with a bond broken in either of two ways, and shaken. r²SCAN then relaxed the lowest few there, each with the symmetry that it nearly had, and the best once more with no symmetry and a bond stretched. The lowest, and up to three others that might be lower at this concentration, were then relaxed in this cell. A form with less symmetry is taken only if it's lower by about 0.03 eV. In r²SCAN, a dopant whose valence differs from the replaced atom's began with a moment, and unless one is given lost it, or was lower without it. A hybrid's own relaxation, which wasn't run, might trap a carrier that this leaves free.", "site": "In site, beside 4 As", "point_group": "-43m", "keeps_the_site's_symmetry": true, "dopant's_move_ang": 0.0, "bonds_ang": ["As 2.483", "As 2.483", "As 2.483", "As 2.483"], "the_replaced_atom's_bonds_ang": ["As 2.634", "As 2.634", "As 2.634", "As 2.634"], "atoms_near_the_dopant_ang": ["Zn 0.000 0.000 0.000", "As 1.433 -1.433 -1.433", "As -1.433 1.433 -1.433", "As -1.433 -1.433 1.433", "As 1.433 1.433 1.433"]}, "lattice_strain": {"method": "r²SCAN in VASP 6.6.1 (our patched build): the doped cell's stress, less the undoped cell's and corrected for the plane waves' cutoff and the forces left on its atoms, over the host's stiffness. This is the strain that would free the cell, to first order, averaged over the dopant's orientations. It includes the free carriers' own effect. The bands below are at the undoped lattice, and the gap's further change is the undoped host's under this strain, in r²SCAN.", "known_error": "Against measured lattices, for 17 dopants in Si, Ge, diamond, GaAs, GaSb and two oxides, the median error in the strain over the dopants' density was 0.25 Å³, or 9%, with every sign right, which passed our check. In those oxides, Nb's in SrTiO₃ was 1% too large, and Sn's in In₂O₃ 37% too small. It has no layered host.", "mean_linear_strain_percent": -0.507, "linear_strain_over_the_dopants'_density_ang3": -4.57, "gap's_further_change_eV": 0.084}, "bands": {"method": "Each method is a self-consistent run in VASP 6.6.1 (our patched build) on the structure above, with a Gaussian smearing of 0.08 eV and no spin–orbit coupling. Our own script unfolds its orbitals by projecting them on the host's Bloch states. A doped cell's band edge is where most of the weight of the host's edge state has gone, so the dopant's own states may lie in the gap beyond it. Where the dopant splits degenerate states, an edge or valley is the mean of those that fold onto one k-point of the cell. Changes are from the same cell with no dopant, and an edge's own shift is against the mean potential at the cores of the host's atoms beyond the dopant's neighbours. A share on an atom is that of the weight within all the atoms' spheres. Carriers count as free where over half of their orbital (or 35%, if that gives a whole number of them) lies on the host's few states nearest the edge, or nearly all on its nearest dozen, and the edge itself holds some. Two filled orbitals that share one such state evenly count as one. The plane waves reach 430 eV, with the PAW files As_GW, In_d_GW and Zn_GW. The undoped host's Fermi surface for that many carriers comes from fine k-meshes of its primitive cell, in the same method, at 0 K, and gives the rigid bands' values. The unfolded band's shift and slope at 4 pairs of k-points then give the values with the dopant, and those with the same carriers in a uniform background in its place. Those points lie away from the array's Bragg planes, on HSE06's surface for the nearest of 0.5, 1, 2 or 3 carriers in the cell. An ordered array also slows an orbital just by mixing in the host's states that it folds nearby, as a random alloy wouldn't. So the slope is divided by that which the same mixture of up to 14 of the nearest would have in the rigid bands. The Fermi level and the edges keep the array's repulsion between those states, except among nearly level ones, whose mean is taken. The optical mass is ne²/ε₀ωp², with ωp unscreened, so a measured plasma edge lies lower by about √ε∞. It has no enhancement by phonons. None of these functionals has the carriers' dynamical screening, which narrows a real doped crystal's gap, and only the hybrid has part of their exchange. The absorption edge is the lowest vertical transition that the carriers don't block, whether or not it's allowed, with no excitons or band tails. The band that holds no carriers is taken to shift as its edge does. The array folds host states near the valence edge onto each other, and the dopant's self-consistent potential mixes them. The scattering potential is the root-mean-square matrix element between those that first become nearly level, about 0.26 eV from the edge and 0.73 Å⁻¹ apart, times the cell's volume. Where a second band is nearly level at the same wavevector, the mean includes the element with it too, which may be zero by symmetry. In the Born approximation the rate of scattering between them goes as its square. It isn't a mobility, and says nothing of scattering between other states. It's left out where the dopant mixes them strongly with further levels.", "known_error": "The masses missed our check against measured plasma energies: for 10 pairs of host and dopant, HSE06's median error was 32%, and the meta-GGAs' 19 to 34%. In HSE06, Mo in In₂O₃ got no mass, and counts as a miss. P in Ge was within 1%, Sn in In₂O₃ about 10% too light, C in GaAs 45% too heavy, and Nb in SrTiO₃ 65% too light. Two labs' masses for Al in ZnO themselves differ by a factor of 1.8. The rise of the absorption edge, or of the Fermi level over the valence edge, missed our check: for 10 donors in oxides and GaN, HSE06's was always above the measured one, by a median of 0.24 eV, or 82%, and the meta-GGAs' by 0.23 to 0.29 eV. It had the right order in 39 of the 41 pairs of one lab's samples that differ by over 0.05 eV. The gap's narrowing by carriers missed our check: for Si in β-Ga₂O₃ and Zn in GaAs, HSE06 gave only about 12% of that inferred from measurements, and the meta-GGAs about 5%. In our tests on F in ZnO and Al in Si, a cutoff of 620 eV with finer grids moved the meta-GGAs' change of gap, Fermi level and mass by at most 1%. For Al in 54 atoms of Si, a finer k-mesh moved HSE06's by 3%, 1% and under 1%. The array's shape matters. For 147 dopants in two shapes of cell, scaled to one concentration, r²SCAN's change of gap differed by a median of 0.012 eV (28% of it), and for one in ten by over 0.04 eV, or more than its own size. Between two shapes of cell, for 120 donors and acceptors in r²SCAN, the dopant's effect on the Fermi level differed by a median of 0.006 eV (2% of its depth), and for one in ten by over 0.04 eV (9%). Its effect on the mass differed by under 4% of the mass for nine in ten. ", "HSE06, a screened hybrid": {"k_mesh": "2×2×2, shifted off Γ", "spin": "It was run without spin.", "outcome": "Each dopant gives 1 free hole to the host's valence band, or 1.1×10²¹ cm⁻³.", "undoped_gap_eV": 0.382, "gap_change_eV": -0.014, "conduction_edge": {"shift_eV": 0.094, "weight_kept_percent": 100, "on_the_dopant_percent": 2.7}, "valence_edge": {"shift_eV": 0.108, "weight_kept_percent": 99, "on_the_dopant_percent": 2.0}, "free_holes": {"with_the_dopant": {"fermi_level_below_the_valence_edge_eV": 0.291, "fermi_level_below_the_conduction_edge_eV": 0.659, "absorption_edge's_rise_eV": 0.542, "optical_mass_in_electron_masses": 0.471, "unscreened_plasma_energy_eV": 1.8}, "undoped_in_a_uniform_background": {"gap_change_eV": -0.011, "fermi_level_below_the_valence_edge_eV": 0.299, "absorption_edge's_rise_eV": 0.553, "optical_mass_in_electron_masses": 0.472, "unscreened_plasma_energy_eV": 1.8}, "undoped_with_rigid_bands": {"fermi_level_below_the_valence_edge_eV": 0.295, "absorption_edge's_rise_eV": 0.56, "optical_mass_in_electron_masses": 0.471, "unscreened_plasma_energy_eV": 1.8, "states_at_the_fermi_level_per_eV_cm3": 6e+21}}, "band_at_the_fermi_surface": {"slope_over_the_undoped_band's": 1.0, "at_each_pair_of_k_points": [1.01, 1.0, 1.0, 1.0], "with_only_the_seven_nearest_put_down_to_the_array": 1.0, "with_the_array's_own_slowing": 0.99, "weight_kept_percent": 96, "on_the_dopant_percent": 2.5, "mostly_in_its_shell": "p", "on_the_replaced_atom_when_undoped_percent": 1.7}, "scattering_potential_for_holes_eV_ang3": 35.0}, "r²SCAN, a meta-GGA": {"k_mesh": "6×6×6, shifted off Γ", "spin": "It was run without spin.", "outcome": "Each dopant gives 1 free hole to the host's valence band, or 1.1×10²¹ cm⁻³.", "gap_change_eV": 0.01, "conduction_edge": {"shift_eV": 0.097, "weight_kept_percent": 100, "on_the_dopant_percent": 2.6}, "valence_edge": {"shift_eV": 0.087, "weight_kept_percent": 99, "on_the_dopant_percent": 2.3}, "free_holes": {"with_the_dopant": {"fermi_level_below_the_valence_edge_eV": 0.273, "fermi_level_below_the_conduction_edge_eV": 0.417, "absorption_edge's_rise_eV": 0.545, "optical_mass_in_electron_masses": 0.495, "unscreened_plasma_energy_eV": 1.76}, "undoped_in_a_uniform_background": {"gap_change_eV": 0.021, "fermi_level_below_the_valence_edge_eV": 0.28, "absorption_edge's_rise_eV": 0.563, "optical_mass_in_electron_masses": 0.497, "unscreened_plasma_energy_eV": 1.76}, "undoped_with_rigid_bands": {"fermi_level_below_the_valence_edge_eV": 0.282, "absorption_edge's_rise_eV": 0.545, "optical_mass_in_electron_masses": 0.492, "unscreened_plasma_energy_eV": 1.77, "states_at_the_fermi_level_per_eV_cm3": 6.3e+21}, "rigid_bands'_change_with_spin_orbit_coupling": {"fermi_level's_depth_eV": 0.102, "optical_mass_percent": 21}}, "band_at_the_fermi_surface": {"slope_over_the_undoped_band's": 0.99, "at_each_pair_of_k_points": [1.0, 0.99, 0.99, 0.99], "with_only_the_seven_nearest_put_down_to_the_array": 0.99, "with_the_array's_own_slowing": 0.98, "weight_kept_percent": 95, "on_the_dopant_percent": 3.0, "mostly_in_its_shell": "d", "on_the_replaced_atom_when_undoped_percent": 1.7}, "scattering_potential_for_holes_eV_ang3": 36.0}, "TASK, a meta-GGA made for band gaps": {"k_mesh": "6×6×6, shifted off Γ", "spin": "It was run without spin.", "outcome": "Each dopant gives 1 free hole to the host's valence band, or 1.1×10²¹ cm⁻³.", "gap_change_eV": 0.007, "conduction_edge": {"shift_eV": 0.105, "weight_kept_percent": 99, "on_the_dopant_percent": 2.7}, "valence_edge": {"shift_eV": 0.097, "weight_kept_percent": 99, "on_the_dopant_percent": 2.5}, "free_holes": {"with_the_dopant": {"fermi_level_below_the_valence_edge_eV": 0.281, "fermi_level_below_the_conduction_edge_eV": 0.962, "absorption_edge's_rise_eV": 0.539, "optical_mass_in_electron_masses": 0.481, "unscreened_plasma_energy_eV": 1.78}, "undoped_in_a_uniform_background": {"gap_change_eV": 0.024, "fermi_level_below_the_valence_edge_eV": 0.29, "absorption_edge's_rise_eV": 0.564, "optical_mass_in_electron_masses": 0.483, "unscreened_plasma_energy_eV": 1.78}, "undoped_with_rigid_bands": {"fermi_level_below_the_valence_edge_eV": 0.292, "absorption_edge's_rise_eV": 0.542, "optical_mass_in_electron_masses": 0.478, "unscreened_plasma_energy_eV": 1.79, "states_at_the_fermi_level_per_eV_cm3": 6.1e+21}}, "band_at_the_fermi_surface": {"slope_over_the_undoped_band's": 0.99, "at_each_pair_of_k_points": [1.0, 0.99, 0.99, 0.99], "with_only_the_seven_nearest_put_down_to_the_array": 0.99, "with_the_array's_own_slowing": 0.97, "weight_kept_percent": 95, "on_the_dopant_percent": 3.2, "mostly_in_its_shell": "d", "on_the_replaced_atom_when_undoped_percent": 1.6}, "scattering_potential_for_holes_eV_ang3": 42.0}, "LAK, a meta-GGA made for gaps and bonding": {"k_mesh": "6×6×6, shifted off Γ", "spin": "It was run without spin.", "outcome": "Each dopant gives 1 free hole to the host's valence band, or 1.1×10²¹ cm⁻³.", "gap_change_eV": -0.01, "conduction_edge": {"shift_eV": 0.09, "weight_kept_percent": 100, "on_the_dopant_percent": 2.5}, "valence_edge": {"shift_eV": 0.1, "weight_kept_percent": 99, "on_the_dopant_percent": 2.6}, "free_holes": {"with_the_dopant": {"fermi_level_below_the_valence_edge_eV": 0.263, "fermi_level_below_the_conduction_edge_eV": 0.847, "absorption_edge's_rise_eV": 0.492, "optical_mass_in_electron_masses": 0.512, "unscreened_plasma_energy_eV": 1.73}, "undoped_in_a_uniform_background": {"gap_change_eV": 0.009, "fermi_level_below_the_valence_edge_eV": 0.271, "absorption_edge's_rise_eV": 0.519, "optical_mass_in_electron_masses": 0.514, "unscreened_plasma_energy_eV": 1.73}, "undoped_with_rigid_bands": {"fermi_level_below_the_valence_edge_eV": 0.273, "absorption_edge's_rise_eV": 0.511, "optical_mass_in_electron_masses": 0.509, "unscreened_plasma_energy_eV": 1.73, "states_at_the_fermi_level_per_eV_cm3": 6.5e+21}}, "band_at_the_fermi_surface": {"slope_over_the_undoped_band's": 0.99, "at_each_pair_of_k_points": [1.0, 1.0, 0.99, 0.99], "with_only_the_seven_nearest_put_down_to_the_array": 0.99, "with_the_array's_own_slowing": 0.98, "weight_kept_percent": 95, "on_the_dopant_percent": 3.3, "mostly_in_its_shell": "d", "on_the_replaced_atom_when_undoped_percent": 1.8}, "scattering_potential_for_holes_eV_ang3": 40.0}}, "run_times": ["PBEsol relaxation of a doped cell in VASP, 6 runs (64 atoms): 181 to 321 s each on 16 vCPUs (AMD EPYC).", "r²SCAN relaxation of a doped cell in VASP, 2 runs (64 atoms): 1,222 to 4,802 s each on 32 vCPUs (AMD EPYC).", "r²SCAN relaxation of a doped cell in VASP (32 atoms): 441 s on 16 vCPUs (AMD EPYC).", "r²SCAN bands of the doped cell in VASP (32 atoms): 663 s on 32 vCPUs (AMD EPYC).", "r²SCAN stress of the doped cell in VASP (32 atoms): 1,314 s on 16 vCPUs (AMD EPYC).", "r²SCAN stress of the undoped cell in VASP (32 atoms): 1,135 s on 16 vCPUs (AMD EPYC).", "r²SCAN bands of the undoped cell in VASP (32 atoms): 498 s on 32 vCPUs (AMD EPYC).", "r²SCAN bands of the undoped cell with carriers in a uniform background in VASP (32 atoms): 810 s on 32 vCPUs (AMD EPYC).", "TASK bands of the doped cell in VASP (32 atoms): 685 s on 32 vCPUs (AMD EPYC).", "TASK bands of the undoped cell in VASP (32 atoms): 568 s on 32 vCPUs (AMD EPYC).", "TASK bands of the undoped cell with carriers in a uniform background in VASP (32 atoms): 408 s on 32 vCPUs (AMD EPYC).", "LAK bands of the doped cell in VASP (32 atoms): 503 s on 32 vCPUs (AMD EPYC).", "LAK bands of the undoped cell in VASP (32 atoms): 930 s on 32 vCPUs (AMD EPYC).", "LAK bands of the undoped cell with carriers in a uniform background in VASP (32 atoms): 386 s on 32 vCPUs (Intel Xeon).", "HSE06 bands of the doped cell in VASP (32 atoms): 1,877 s on 32 vCPUs (AMD EPYC).", "HSE06 bands of the undoped cell in VASP (32 atoms): 1,713 s on 32 vCPUs (AMD EPYC).", "HSE06 bands of the undoped cell with carriers in a uniform background in VASP (32 atoms): 2,260 s on 32 vCPUs (AMD EPYC)."]}